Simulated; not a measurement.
{"material": "amorphous SiO₂/largely crystalline HfO₂ with an oxide layer of 75% Nb and 25% Y", "family": "dipole layers between amorphous silica and largely crystalline hafnia", "design": {"dopant": "Y", "codopant": "Nb", "share": 75}, "added_cations_1e14_per_cm2": {"Nb": 5.44, "Y": 1.81}, "method": "Learned potentials made this structure. NEP89 quenched the two films, and PET-MAD relaxed them, and then, with every mass set to 25 u, melted the middle of the stack at 5000 K, held it at 3200 K for 4.5 ps, cooled it to 1400 K in 9 ps and then to 100 K, and relaxed it. r²SCAN at 500 eV (PAW, Γ point, dipole correction) then relaxed it for up to 12 steps, towards 0.12 eV/Å. Atoms tagged 0 stayed where the potentials put them, and those tagged 2 moved as one body. The undoped stacks' and crystalline oxides' values were calculated beforehand in the DFT code, with the same PAW files. A threshold shift is the vacuum step of a blank, which is the same stack with a layer of HfO₂, less this stack's.", "check_against_measurements": "This method missed its check: for six elements, differences between mean shifts were 0.32 V off, where 0.25 was allowed and predicting no change gives 0.44. That supports a large change's direction, and not its size. The other quantities are unchecked. No measured shift was compared for Nb. Measured with Y alone, in other stacks: −0.14 V for 0.1 nm of its oxide, and −0.22 V for 0.7 nm (Zheng et al., IEEE Transactions on Electron Devices, 2022).", "limits": "There is no silicon channel, gate metal or fixed charge, and the layer was put at the interface by hand. The potentials have no explicit long-range electrostatics. PET-MAD's energies favour large dipoles more than r²SCAN's do, so it probably exaggerates differences between layers. The slab's free faces can set its gap. The melt's height is fixed by an assumed volume for each oxide, which the added thickness mostly repeats.", "note": "This is one small glass. Its step scatters from glass to glass by 0.6 to 1.2 V, depending on the layer, so only the mean of many is a prediction. A state's shares are as the DFT code divides it among the atoms, and another division would give other shares.", "zero_of_the_shifts": "The blank only adds HfO₂ to HfO₂, which should shift nothing, yet its vacuum step lies 0.26 ± 0.05 V from that of the stack with no layer, for an unknown cause. So the zero of these shifts is unsure by about that much, and those from the blank were mostly more negative than the measured ones. This layer's mean shift is negative from the blank and positive from the stack with no layer, so the calculation doesn't show which way it moves a threshold.", "threshold_shift_of_all_cells_V": {"mean": -0.268, "standard_error": 0.062, "cells": 126, "mean_from_the_stack_with_no_layer": 0.007}, "r2SCAN": {"vacuum_step_hafnia_less_silica_eV": -1.583, "slab_gap_eV": 3.567, "highest_filled_state_shares": {"O": 0.95, "Si": 0.0, "Hf": 0.04, "Nb": 0.01, "Y": 0.0}, "lowest_empty_state_shares": {"O": 0.33, "Si": 0.01, "Hf": 0.06, "Nb": 0.59, "Y": 0.02}, "threshold_shift_V": 0.633, "largest_force_left_eV_per_angstrom": 0.11, "dopants": {"Nb": {"effective_coordination_number": 4.55, "oxygen_bond_angstrom": 1.908, "share_of_its_oxygens_on_Si": 0.28, "share_of_its_oxygens_on_Hf": 0.56}, "Y": {"effective_coordination_number": 5.73, "oxygen_bond_angstrom": 2.271, "share_of_its_oxygens_on_Si": 0.4, "share_of_its_oxygens_on_Hf": 0.5}}, "Si_O_Si_bridges": 40, "oxygens_on_one_Si": 16, "O_O_bonds": 0}, "structure_from_the_learned_potentials": {"cell_angstrom": [10.5, 10.5, 30.0], "elements": "O O O O Si O O Si O O O Si O O Si O O Si O O O O O O O O O O Si O Si O Si O O Si O Si O O O O Si O Si O O Si O O Si Si Si O O Si O O O O O Si Si O Si Si O Si Si Si O O O O O O O O O O Hf Hf Hf Hf Hf O Hf O O Hf Hf O O O O O O O O Hf O O O Hf Hf O Hf O O Hf Hf O Hf O O Hf O O O O O O Hf O O Hf Hf Hf O O Hf Hf Hf O Hf O O O O O O O O O O O O Nb O O Nb O Nb Nb Y Nb O O O O O Y O O O Nb O O O O", "tags": "01000010101100001000110010110110011101110110101010101000111111100011011021212121222121112212122222112212122111122221211112211211211122221111122111111111111111111111111111", "positions_angstrom": [[1.927, 1.31, 7.836], [9.57, 10.288, 18.002], [3.949, 4.829, 6.065], [0.362, 1.265, 5.715], [1.901, 1.433, 6.203], [4.692, 8.739, 5.581], [4.326, 4.642, 15.945], [2.369, 4.428, 6.195], [1.794, 9.406, 17.941], [0.579, 6.617, 7.639], [2.698, 8.099, 14.083], [2.561, 1.871, 15.208], [9.398, 4.539, 7.416], [5.057, 4.369, 8.266], [8.849, 8.543, 6.26], [2.846, 0.21, 5.689], [10.268, 9.72, 12.018], [0.757, 1.27, 8.952], [10.086, 7.746, 5.539], [2.122, 8.178, 6.06], [9.223, 6.586, 14.675], [8.53, 5.883, 12.052], [7.41, 8.107, 5.628], [7.438, 3.297, 8.641], [5.139, 3.025, 10.356], [5.612, 6.641, 6.874], [4.846, 7.953, 9.779], [1.949, 8.515, 11.514], [5.364, 5.053, 6.835], [1.052, 6.364, 12.877], [3.926, 3.076, 11.446], [6.166, 9.104, 7.699], [8.04, 3.655, 7.164], [2.587, 3.873, 10.955], [0.323, 4.996, 9.778], [8.883, 8.397, 9.419], [9.86, 1.13, 8.148], [0.72, 9.213, 10.803], [3.564, 1.453, 11.552], [0.635, 2.465, 9.972], [2.357, 2.89, 5.641], [8.452, 9.838, 10.11], [7.298, 6.345, 11.097], [6.804, 4.389, 6.354], [0.975, 3.828, 10.737], [1.598, 4.3, 7.65], [3.202, 7.762, 19.434], [5.981, 8.136, 6.391], [8.931, 1.391, 12.022], [1.528, 5.65, 5.44], [4.721, 0.334, 11.237], [9.491, 1.085, 6.561], [6.107, 3.905, 9.419], [8.904, 10.156, 6.109], [3.611, 9.394, 7.887], [0.962, 7.053, 6.121], [4.45, 3.832, 12.798], [10.385, 8.119, 9.948], [7.874, 7.272, 9.934], [1.1, 10.442, 9.834], [6.645, 5.07, 10.391], [8.8, 10.309, 11.653], [4.784, 7.822, 11.409], [8.875, 8.168, 7.835], [4.966, 9.235, 8.778], [0.256, 5.11, 8.154], [6.189, 7.184, 11.917], [2.299, 7.438, 12.697], [3.306, 9.262, 6.287], [2.062, 7.881, 18.248], [5.025, 0.077, 9.67], [8.444, 2.309, 6.341], [2.535, 6.668, 24.498], [3.206, 0.099, 20.656], [2.531, 1.418, 24.501], [2.841, 7.258, 16.92], [6.032, 9.108, 24.556], [6.694, 2.583, 13.702], [4.28, 1.458, 22.546], [7.832, 7.12, 17.874], [9.533, 5.296, 23.026], [4.283, 2.711, 24.131], [0.784, 7.96, 24.128], [7.585, 6.686, 15.981], [7.782, 7.961, 24.128], [3.306, 5.076, 18.589], [0.553, 5.804, 20.193], [9.591, 0.687, 20.735], [7.782, 1.46, 22.546], [0.783, 2.71, 24.129], [0.448, 2.252, 20.642], [2.533, 9.108, 24.56], [8.465, 0.981, 14.595], [0.784, 4.182, 22.74], [0.779, 1.459, 22.544], [2.533, 3.859, 24.558], [9.531, 6.665, 24.498], [7.78, 6.71, 22.544], [4.131, 2.16, 18.493], [2.386, 3.26, 18.47], [6.031, 6.667, 24.498], [9.533, 3.856, 24.552], [9.508, 3.438, 21.232], [2.535, 0.046, 23.032], [10.017, 2.235, 13.531], [6.032, 1.418, 24.501], [6.032, 5.297, 23.027], [7.914, 8.72, 15.702], [8.977, 5.801, 20.392], [7.398, 7.104, 19.757], [0.927, 0.518, 17.181], [7.782, 9.433, 22.74], [6.033, 0.047, 23.031], [9.533, 9.105, 24.552], [6.033, 3.858, 24.555], [8.12, 0.232, 19.433], [4.28, 6.708, 22.541], [9.676, 2.042, 16.545], [6.473, 2.948, 16.233], [7.309, 0.66, 17.436], [6.24, 5.447, 20.884], [4.282, 4.181, 22.741], [4.282, 7.959, 24.128], [6.028, 0.982, 11.895], [5.61, 10.437, 14.817], [7.783, 2.711, 24.129], [4.318, 6.18, 20.279], [4.492, 9.454, 19.639], [4.283, 9.431, 22.742], [2.56, 2.818, 20.548], [4.372, 1.881, 20.516], [7.678, 3.876, 20.578], [9.534, 0.046, 23.029], [0.786, 9.433, 22.742], [2.533, 5.296, 23.028], [7.782, 4.183, 22.739], [5.944, 0.283, 20.268], [5.587, 6.021, 18.55], [2.709, 0.346, 15.831], [4.658, 9.72, 17.701], [6.567, 5.293, 14.613], [9.533, 1.414, 24.501], [0.782, 6.707, 22.544], [0.669, 4.114, 19.271], [2.458, 5.601, 20.968], [1.052, 1.608, 18.845], [5.458, 7.227, 16.082], [5.51, 3.813, 14.426], [1.42, 1.966, 14.063], [9.45, 3.946, 14.279], [8.717, 10.276, 16.195], [4.095, 2.301, 14.994], [4.379, 6.017, 17.105], [8.204, 3.068, 17.025], [5.202, 1.194, 16.825], [9.854, 5.555, 13.33], [5.537, 7.888, 20.355], [3.66, 6.82, 12.001], [8.075, 2.782, 18.918], [8.402, 4.845, 16.769], [8.075, 8.904, 19.975], [3.888, 8.922, 15.59], [10.475, 10.111, 15.633], [0.172, 3.782, 12.153], [4.553, 9.362, 11.953], [6.801, 0.628, 13.579], [1.93, 2.545, 16.588], [7.719, 9.678, 12.694], [0.781, 7.049, 18.738], [6.01, 2.912, 20.841]]}, "structure_after_r2SCAN": {"cell_angstrom": [10.5, 10.5, 30.0], "elements": "O O O O Si O O Si O O O Si O O Si O O Si O O O O O O O O O O Si O Si O Si O O Si O Si O O O O Si O Si O O Si O O Si Si Si O O Si O O O O O Si Si O Si Si O Si Si Si O O O O O O O O O O Hf Hf Hf Hf Hf O Hf O O Hf Hf O O O O O O O O Hf O O O Hf Hf O Hf O O Hf Hf O Hf O O Hf O O O O O O Hf O O Hf Hf Hf O O Hf Hf Hf O Hf O O O O O O O O O O O O Nb O O Nb O Nb Nb Y Nb O O O O O Y O O O Nb O O O O", "tags": "01000010101100001000110010110110011101110110101010101000111111100011011021212121222121112212122222112212122111122221211112211211211122221111122111111111111111111111111111", "positions_angstrom": [[1.927, 1.31, 7.836], [9.729, 10.483, 17.912], [3.949, 4.829, 6.065], [0.362, 1.265, 5.715], [1.901, 1.433, 6.203], [4.692, 8.739, 5.581], [4.251, 4.817, 15.633], [2.369, 4.428, 6.195], [1.97, 9.7, 17.95], [0.579, 6.617, 7.639], [2.819, 8.176, 14.025], [2.72, 1.983, 15.056], [9.398, 4.539, 7.416], [5.057, 4.369, 8.266], [8.849, 8.543, 6.26], [2.846, 0.21, 5.689], [10.352, 9.645, 12.015], [0.757, 1.27, 8.952], [10.086, 7.746, 5.539], [2.122, 8.178, 6.06], [9.274, 6.643, 14.737], [8.555, 5.859, 12.112], [7.41, 8.107, 5.628], [7.438, 3.297, 8.641], [5.148, 2.988, 10.309], [5.612, 6.641, 6.874], [4.877, 7.957, 9.78], [2.046, 8.502, 11.455], [5.364, 5.053, 6.835], [1.112, 6.417, 12.913], [3.978, 3.09, 11.434], [6.166, 9.104, 7.699], [8.04, 3.655, 7.164], [2.611, 3.841, 10.948], [0.352, 5.008, 9.775], [8.943, 8.35, 9.424], [9.86, 1.13, 8.148], [0.795, 9.191, 10.773], [3.678, 1.463, 11.646], [0.637, 2.475, 9.96], [2.357, 2.89, 5.641], [8.489, 9.76, 10.162], [7.356, 6.308, 11.107], [6.804, 4.389, 6.354], [1.0, 3.834, 10.722], [1.598, 4.3, 7.65], [3.43, 7.994, 19.274], [5.981, 8.136, 6.391], [9.045, 1.359, 12.019], [1.528, 5.65, 5.44], [4.81, 0.346, 11.238], [9.491, 1.085, 6.561], [6.115, 3.905, 9.415], [8.904, 10.156, 6.109], [3.611, 9.394, 7.887], [0.962, 7.053, 6.121], [4.559, 3.93, 12.706], [10.469, 8.11, 9.898], [8.0, 7.161, 9.922], [1.124, 10.46, 9.843], [6.645, 5.047, 10.423], [8.898, 10.268, 11.678], [4.854, 7.832, 11.409], [8.875, 8.168, 7.835], [4.966, 9.235, 8.778], [0.256, 5.11, 8.154], [6.275, 7.215, 11.892], [2.375, 7.462, 12.681], [3.306, 9.262, 6.287], [2.24, 8.156, 18.131], [5.009, 0.082, 9.66], [8.444, 2.309, 6.341], [2.755, 7.065, 24.332], [3.428, 0.383, 20.492], [2.751, 1.816, 24.335], [2.952, 7.574, 16.764], [6.252, 9.505, 24.391], [6.853, 2.727, 13.538], [4.5, 1.856, 22.381], [7.92, 7.05, 18.088], [9.753, 5.694, 22.861], [4.503, 3.109, 23.965], [1.004, 8.358, 23.963], [7.66, 6.765, 16.132], [8.002, 8.358, 23.962], [3.107, 5.392, 18.29], [0.882, 6.05, 20.048], [9.809, 0.935, 20.627], [8.002, 1.858, 22.38], [1.003, 3.108, 23.964], [0.628, 2.532, 20.47], [2.753, 9.506, 24.394], [8.572, 1.113, 14.579], [1.004, 4.579, 22.575], [0.999, 1.857, 22.379], [2.753, 4.257, 24.392], [9.751, 7.062, 24.333], [8.0, 7.108, 22.378], [4.3, 2.491, 18.302], [2.494, 3.476, 18.267], [6.251, 7.065, 24.333], [9.753, 4.254, 24.386], [9.651, 3.579, 21.15], [2.755, 0.444, 22.866], [10.126, 2.306, 13.498], [6.252, 1.816, 24.335], [6.252, 5.694, 22.862], [8.063, 8.763, 15.882], [9.39, 6.061, 20.549], [7.79, 7.406, 19.989], [1.081, 0.71, 17.044], [8.002, 9.831, 22.575], [6.253, 0.445, 22.865], [9.753, 9.502, 24.386], [6.253, 4.256, 24.39], [8.326, 0.546, 19.334], [4.5, 7.106, 22.376], [9.876, 2.175, 16.433], [6.587, 3.119, 16.086], [7.498, 0.933, 17.298], [6.515, 5.749, 20.718], [4.502, 4.579, 22.575], [4.502, 8.356, 23.963], [6.187, 0.968, 11.773], [5.777, 10.591, 14.748], [8.003, 3.109, 23.963], [4.582, 6.397, 20.026], [4.712, 9.683, 19.507], [4.503, 9.829, 22.576], [2.754, 3.092, 20.353], [4.547, 2.156, 20.315], [7.892, 4.093, 20.449], [9.754, 0.444, 22.863], [1.006, 9.83, 22.576], [2.753, 5.694, 22.862], [8.002, 4.581, 22.574], [6.152, 0.551, 20.122], [5.514, 5.826, 18.291], [2.86, 0.473, 15.708], [4.846, 9.948, 17.591], [6.676, 5.421, 14.621], [9.753, 1.812, 24.336], [1.002, 7.105, 22.378], [0.787, 4.317, 19.186], [2.755, 5.87, 20.808], [1.197, 1.849, 18.669], [5.577, 7.374, 16.062], [5.651, 3.948, 14.322], [1.552, 2.037, 13.935], [9.563, 3.999, 14.323], [8.867, 10.378, 16.14], [4.26, 2.397, 14.851], [4.337, 6.124, 16.872], [8.345, 3.125, 16.906], [5.331, 1.39, 16.691], [9.9, 5.622, 13.394], [5.8, 8.076, 20.087], [3.735, 6.822, 12.001], [8.313, 2.902, 18.83], [8.513, 4.91, 16.754], [8.337, 9.234, 19.927], [4.093, 9.077, 15.414], [10.608, 10.209, 15.546], [0.203, 3.816, 12.138], [4.653, 9.376, 11.967], [6.943, 0.782, 13.487], [2.088, 2.706, 16.401], [7.842, 9.718, 12.782], [0.944, 7.343, 18.619], [6.182, 3.212, 20.653]]}, "run_times": ["melt and quench of 2 cells with the learned potential PET-MAD, 64 runs (170 atoms): 3,307 to 7,091 s each on 4 vCPUs (AMD EPYC, Intel Xeon).", "r²SCAN relaxation, 127 runs (170 atoms): 112 to 1,051 s each on 16 vCPUs (AMD EPYC, Intel Xeon).", "HSE06 single point, 4 runs (170 atoms): 429 to 949 s each on 16 vCPUs (AMD EPYC, Intel Xeon)."]}